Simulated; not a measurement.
{"formula": "ZrMnSi2", "space_group": "Immm", "property": "pair of antisites", "of": {"defect": "Mn and Si on each other's sites", "charge": 0}, "method": {"name": "r²SCAN supercell, relaxed in a fixed cell", "program": "dft", "known_error": "It wasn't checked against measurement; in our tests larger cells changed it by up to 0.52 eV, and may change it by more where the two atoms aren't neighbours or leave their sites."}, "notes": ["Two nearby atoms of unlike elements, from among Mn, Si and Zr, were exchanged in an antiferromagnetic supercell of 96 atoms that repeats every 9.4 Å, and all atoms were relaxed in the fixed cell.", "An element's sites are numbered in the order in which the structure lists them.", "The remaining notes are on the crystal's structure and ground state.", "r²SCAN can give a metal moments that are too large, or that the real one lacks, and can choose the wrong order."], "structure": {"cell": {"a": 5.163, "b": 7.913, "c": 17.412}, "sites": [["Zr", "4i", 0, 0, 0.1408], ["Zr", "8l", 0, 0.2571, 0.4055], ["Mn", "4g", 0, 0.2518, 0], ["Mn", "8k", 0.25, 0.25, 0.25], ["Si", "4e", 0.2593, 0, 0], ["Si", "4f", 0.2601, 0.5, 0], ["Si", "4i", 0, 0, 0.2977], ["Si", "4j", 0.5, 0, 0.2117], ["Si", "8l", 0, 0.3518, 0.1384]], "relaxed_in": "r²SCAN", "starting_structure": "a measured one from the Crystallography Open Database"}, "values": {"energy_to_exchange_two_nearby_atoms_eV": 2.13}, "ground_state": {"method": "r²SCAN", "program": "dft", "energy_above_hull_meV_per_atom": 8, "magnetic_order": "antiferromagnetic"}, "notes_on_the_results": {"notes": ["The cheapest pair is Mn2–Si5 (2.47 Å), whose exchange takes 2.13 eV.", "The mean distance to the atoms that were nearest to each site goes from 2.50 to 2.57 Å with Si on Mn2's site (3 Mn and 5 Si, which end at 2.51 to 2.68 Å) and from 2.45 to 2.56 Å with Mn on Si5's site (2 Mn and 2 Si, which end at 2.33 to 2.66 Å).", "The exchanged atoms' moments: Mn +3.2 μB, against +2.3 on its own site. Each is counted in a sphere whose size follows the atom's shortest bond, so part of a change can come from that. It has a net moment of 1.44 μB.", "A learned potential (PET-OMat) gave DFT its first guesses, and found no other low minimum by pushing the atoms around this pair, leaving aside any in which it goes back. Also relaxed: Mn1–Si2 (2.38 Å), 0.21 eV higher; Mn2–Si3 (2.50 Å), 0.22 eV higher; Mn2–Si2 (5.46 Å), 0.29 eV higher; Mn2–Si2 (4.78 Å), 0.31 eV higher; Mn2–Si2 (5.41 Å), 0.34 eV higher; Mn1–Si5 (2.54 Å), 0.48 eV higher; Mn2–Si4 (2.45 Å), 0.51 eV higher; Mn2–Zr1 (3.03 Å), 0.96 eV higher. That comparison is only on the relaxation's coarser k-points. Further pairs were relaxed only with that potential, which puts Mn2–Zr2 (3.00 Å), Mn1–Si1 (2.40 Å), Mn2–Si1 (5.41 Å) and 17 more higher, though it can misrank them."]}, "run_times": {"this_property": ["The learned potential PET-OMat, relaxations of a supercell with an antisite pair (96 atoms, 29 defect positions): 79 s on 16 vCPUs (Intel Xeon).", "r²SCAN relaxation in a fixed cell, 8 runs (96 atoms, 16 k-points, spin-polarised): from 2.7 min (6 steps) to 20 min (8 steps) on 16 vCPUs, summing to 54 min.", "r²SCAN relaxation in a fixed cell, 3 runs (96 atoms, 16 k-points, spin-polarised): from 9 s (4 steps) to 12 s (7 steps) on one H100 GPU, summing to 31 s.", "r²SCAN single point, 4 runs (spin-polarised): from 6 s (48 atoms, 216 k-points) to 7 s (96 atoms, 16 k-points) on one H100 GPU, summing to 26 s.", "r²SCAN single point, 9 runs (96 atoms, 16 k-points, spin-polarised): 79 s to 8.9 min each on 16 vCPUs, summing to 28 min.", "r²SCAN single point (48 atoms, 32 k-points, spin-polarised): 71 s on 4 vCPUs (Intel Xeon 6975P-C).", "r²SCAN single point (96 atoms, 108 k-points, spin-polarised): 8.4 min on 32 vCPUs (AMD EPYC).", "Together these used 27 vCPU-hours and 57 s of an H100.", "Its runs, timed or not, include those on the perfect crystal."]}}